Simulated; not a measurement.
{"formula": "La2CuAlSe5", "space_group": "Cmc2_1", "property": "effective masses", "method": {"name": "r²SCAN without spin–orbit coupling or phonons, as the bare bands' conductivity masses, averaged over each edge's carriers at 300 K", "program": "The DFT code and BoltzTraP2 26.3.1", "known_error": "In our tests against HSE06 with spin–orbit coupling, r²SCAN's mean masses were 8% off for the electrons of 12 semiconductors and 13% off for the holes of nine, which were mostly too light."}, "notes": ["A carrier's mass is the harmonic mean over directions.", "The distance to the next band is the least at one k-point, among the states within 0.1 eV of the edge.", "Coordinates of k are in the reciprocal axes of the conventional cell.", "The remaining notes are on the crystal's structure and ground state.", "r²SCAN puts Cu's and Ag's filled d levels too high, so such a compound's gap is typically 0.6 to 1.1 eV too narrow, and can close."], "structure": {"cell": {"a": 4.162, "b": 18.023, "c": 11.645}, "sites": [["La", "4a", 0, 0.1131, 0], ["La", "4a", 0, 0.1199, 0.3792], ["Cu", "4a", 0, 0.2519, 0.5667], ["Al", "4a", 0, 0.4049, 0.2119], ["Se", "4a", 0, 0.0419, 0.6315], ["Se", "4a", 0, 0.3035, 0.3511], ["Se", "4a", 0, 0.311, 0.0443], ["Se", "4a", 0, 0.3575, 0.686], ["Se", "4a", 0, 0.4917, 0.3885]], "relaxed_in": "r²SCAN", "starting_structure": "a calculated one from the Alexandria database"}, "values": {"electron_mass_mₑ": 0.91, "electron_masses_by_direction_mₑ": {"along a": 0.5, "along c": 1.2, "along b": 2.2}, "electron_density_of_states_mass_mₑ": 1.1, "effective_density_of_conduction_states_at_300_K_per_cm3": 2.8e+19, "conduction_bottom_at": "zone-boundary point k = (0, 1, 0)", "distance_to_the_next_conduction_band_eV": 0.23, "hole_mass_mₑ": 0.64, "hole_masses_by_direction_mₑ": {"along b": 0.3, "along a": 1.4, "along c": 1.6}, "hole_density_of_states_mass_mₑ": 0.85, "effective_density_of_valence_states_at_300_K_per_cm3": 2e+19, "valence_top_at": "Γ", "distance_to_the_next_valence_band_eV": 0.18}, "ground_state": {"method": "r²SCAN", "program": "dft", "energy_above_hull_meV_per_atom": 29, "magnetic_order": "none"}, "run_times": {"this_property": ["r²SCAN single point with band energies, 6 runs (18 atoms, 24 k-points): from 16 s (bands at 28 k-points) to 2.4 min (bands at 320 k-points) on 16 vCPUs (AMD EPYC), summing to 7.5 min.", "BoltzTraP2, band interpolation and Boltzmann transport (18 atoms, 7 bands, 504 irreducible k-points): 10 s on 4 vCPUs (AMD EPYC).", "Together these used 2.0 vCPU-hours."]}}